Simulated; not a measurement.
{"formula": "Mg2NiRhGe2", "space_group": "Ibam", "property": "electric field gradients and quadrupole couplings", "method": {"name": "r²SCAN", "program": "our DFT code", "known_error": "In our tests on 74 crystals, 83 quadrupole couplings of various elements lay typically 10% from the measured ones, and within 25% four times in five, though small ones can be far off."}, "notes": ["The gradients are for atoms at rest. Vzz is the tensor's principal value of largest size. A coupling is the size of eQVzz/h, for the isotope's tabulated quadrupole moment Q (Stone, IAEA, INDC(NDS)-0833, 2021).", "The gradient at Ni is less sure than the known error says. In our repeats of gradients over 0.3 × 10²¹ V/m² that passed our other checks, our DFT code's and VASP's sizes differed by over a quarter at 17 of 48 sites of Ni and 12 of 44 of Ir, against 4% of all others."], "caution": "Some of these results are doubtful; see the notes after them.", "values": {"sites": {"Mg": {"Vzz_1e21_V_per_m2": -1.21, "asymmetry": 0.16, "Vzz_axis": "towards a neighbouring Ge", "isotope": "25Mg", "quadrupole_coupling_size_MHz": 5.83, "highest_NQR_line_MHz": 1.74}, "Ni": {"Vzz_1e21_V_per_m2": -1.4, "asymmetry": 0.06, "isotope": "61Ni", "quadrupole_coupling_size_MHz": 5.46, "highest_NQR_line_MHz": 2.73}, "Rh": {"Vzz_1e21_V_per_m2": -0.68, "asymmetry": 0.67}, "Ge": {"Vzz_1e21_V_per_m2": -4.11, "asymmetry": 0.18, "isotope": "73Ge", "quadrupole_coupling_size_MHz": 19.5, "highest_NQR_line_MHz": 3.24}}}, "structure": {"cell": {"a": 5.564, "b": 12.311, "c": 5.697}, "sites": [["Mg", "8j", 0.2459, 0.341, 0], ["Ni", "4a", 0, 0, 0.25], ["Rh", "4b", 0.5, 0, 0.25], ["Ge", "8j", 0.2371, 0.1171, 0]], "relaxed_in": "r²SCAN", "starting_structure": "a calculated one from the Alexandria database"}, "ground_state": {"method": "r²SCAN", "program": "our DFT code", "energy_above_hull_meV_per_atom": 42, "magnetic_order": "none"}, "notes_on_the_results": {"notes": ["At Ni, Rh and Ge, a coarser mesh of k-points may change the gradient by up to a quarter, or by 0.04 × 10²¹ V/m² where it is small."]}, "run_times": {"this_property": ["Our DFT code, r²SCAN single point with electric field gradients, 2 runs (12 atoms): 15 s (480 k-points) and 16 s (972 k-points) on 16 vCPUs (AMD EPYC)."]}}